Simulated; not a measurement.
{"formula": "CaLaTi2O6", "space_group": "P2", "property": "effective masses", "method": {"name": "r²SCAN+U without spin–orbit coupling or phonons, as the bare bands' conductivity masses, averaged over each edge's carriers at 300 K", "program": "The DFT code and BoltzTraP2 26.3.1", "known_error": "We have no test on magnets, whose masses depend strongly on the functional and the U."}, "notes": ["A carrier's mass is the harmonic mean over directions.", "The distance to the next band is the least at one k-point, among the states within 0.1 eV of the edge.", "The moments are held in their order, which a real crystal may have lost at 300 K. Another order, even of nearly the same energy, can halve or double a heavy mass.", "Values are capped at 50 mₑ. A heavier mass is only rough, and the interpolation's noise can make it far too light.", "These masses can depend strongly on the U, and with the same U two codes differed by a quarter in one of our tests. Real carriers in such a crystal may hop as small polarons, which are left out.", "The remaining notes are on the crystal's structure and ground state.", "The crystal lies 12 meV per atom above another structure of this formula, one built by analogy with a form of CaPrTi₂O₆, in space group Pc.", "r²SCAN+U can choose the wrong magnetic order, or give one to a crystal that really has none.", "A U can give moments to a compound with one d electron that really has none, as it does the metal SrVO₃, and VO₂, whose ions really pair.", "With a U, an order of the d orbitals can distort a crystal far more than it really does."], "caution": "Some of these results are doubtful; see the notes after them.", "structure": {"cell": {"a": 5.548, "b": 5.569, "c": 7.709, "beta": 90.77}, "sites": [["Ca", "1a", 0, 0, 0], ["Ca", "1d", 0.5, 0.5004, 0.5], ["La", "1b", 0, 0.0257, 0.5], ["La", "1c", 0.5, 0.5269, 0], ["Ti", "2e", 0.0001, 0.5159, 0.2491], ["Ti", "2e", 0.4986, 0.0153, 0.7491], ["O", "1a", 0, 0.4252, 0], ["O", "1b", 0, 0.5978, 0.5], ["O", "1c", 0.5, 0.0983, 0], ["O", "1d", 0.5, 0.9262, 0.5], ["O", "2e", 0.2339, 0.771, 0.7979], ["O", "2e", 0.2414, 0.2682, 0.2985], ["O", "2e", 0.2498, 0.7556, 0.2043], ["O", "2e", 0.2555, 0.284, 0.7046]], "relaxed_in": "r²SCAN+U (U = 1.4 eV on Ti)", "starting_structure": "a calculated one, made by putting other elements into a structure from the Materials Project or the Crystallography Open Database and relaxing it with the learned potential PET-OMat"}, "values": {"electron_mass_mₑ": 1.4, "electron_masses_by_direction_mₑ": {"at 5° from the normal to the ab plane": 1.0, "at 5° from a": 1.6, "along b": 1.9}, "electron_density_of_states_mass_mₑ": 2.5, "effective_density_of_conduction_states_at_300_K_per_cm3": 9.7e+19, "distance_to_the_next_conduction_band_of_its_spin_eV": 0.0, "hole_mass_mₑ": 2.3, "hole_masses_by_direction_mₑ": {"along a": 0.84, "along b": 7.6, "along c": "over 50"}, "hole_density_of_states_mass_mₑ": 4.3, "effective_density_of_valence_states_at_300_K_per_cm3": 2.2e+20, "distance_to_the_next_valence_band_of_its_spin_eV": 0.0}, "ground_state": {"method": "r²SCAN+U", "program": "dft", "energy_above_hull_meV_per_atom": 12, "magnetic_order": "antiferromagnetic", "kind_of_order_is_decided_in_this_method": false}, "notes_on_the_results": {"notes": ["Holes: 0.84 mₑ along a, 7.60 along b and 420 along c, with a harmonic mean of 2.26. Their density-of-states mass, with all bands and valleys, is 4.28 mₑ. At the edge's own wavevector, the next band of its spin lies 0.10 eV lower. Among the states within 0.1 eV of the edge, that vertical distance falls to zero.", "The gap of these bands, 0.29 eV, is well under HSE06's, 0.91, but HSE06 can overstate the gaps of such compounds, so either may be the nearer.", "The real crystal may be a metal, without these band edges.", "The magnetic cell is twice as large as the crystal's primitive cell. That folds the bands, so the next band can be the same one, brought from another wavevector.", "The remaining notes are on the crystal's structure and ground state.", "The crystal's structure is within 0.1 Å of space group C2.", "The crystal's relaxation began in space group R32 with 10 atoms in the primitive cell, and didn't keep that symmetry.", "The magnetic order is undecided, since the states that were compared may fill their orbitals differently.", "Against the structure on which the magnetic orders were first compared, the lowest one's relaxation strains the crystal by up to 1.5% and shifts atoms by up to 0.26 Å."]}, "run_times": {"this_property": ["r²SCAN+U single point with band energies, 7 runs (40 atoms, 256 k-points, spin-polarised): from 2.4 min (bands at 1 k-point) to 11 min (bands at 320 k-points) on 16 vCPUs (AMD EPYC), summing to 41 min.", "BoltzTraP2, band interpolation and Boltzmann transport (40 atoms, 16 bands, 569 irreducible k-points): 23 s on 4 vCPUs (AMD EPYC).", "Together these used 11 vCPU-hours."]}}